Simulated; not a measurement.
{"formula": "Sr2MgZn2Sn2(PO4)4", "space_group": "P1", "property": "orbital make-up of the electronic states", "method": {"name": "r²SCAN, with Löwdin's projections of the states", "program": "our DFT code", "known_error": "In our tests on 61 crystals, our DFT code and VASP agreed within 0.05 eV on a centre and 1 point on a share nine times in ten, but another choice of orbitals often changes a share by 10 to 60% of itself, and typically moves a centre by 0.1 eV, or by 0.3 for an early metal's d and 0.7 for a metal's p."}, "notes": ["Our DFT code projects the states on free atoms' orbitals, made orthogonal by Löwdin's method, and our own script averages over energy, so counts and shares are approximate.", "A shell's centre is the mean energy of the middle 80% of its filled states, over all its element's atoms, and its marks are the means around their 10% and 90% points. Its count includes its share of the bonds, so a formally empty shell has one too.", "What a shell has below the lowest energy that is counted, as in the 2s bands of N, O and F, is left out, so its count can be short.", "In our tests against measurement (in arXiv:1505.05245 and arXiv:2007.11150), r²SCAN put the d states of Zn and Cd 1.6 to 3.2 eV too high.", "Energies are from the valence-band top, and states are counted down to −12 eV, or −17 for Zn 3d and Sn 5s. A shell may have gaps between its marks, so its centre is a mean and needn't be a level. Weight in a distant band can pull a mark far out, and the centre too.", "The shares of the highest filled and the lowest empty state are means over any states that are degenerate with them. Those within 0.3 eV can differ, since a flatter band nearby can outweigh that state.", "The empty d shell of Sr is projected on for the shares, and not for the counts.", "The d shell of Sr is wide enough to take in part of the neighbours' states, so its weight in the filled states can be too high.", "These states are calculated without spin–orbit coupling, which would split Sn 5p.", "The remaining notes are on the crystal's structure and ground state.", "The gap of an oxide of Zn, Cd, In or tetravalent Sn in r²SCAN is often half the real one."], "caution": "Some of these results are doubtful; see the notes after them.", "structure": {"cell": {"a": 5.696, "b": 8.108, "c": 9.25, "alpha": 69.43, "beta": 78.15, "gamma": 85.81}, "sites": [["Sr", "1a", 0, 0, 0], ["Sr", "1a", 0.3197, 0.5628, 0.9475], ["Mg", "1a", 0.9558, 0.402, 0.7855], ["Zn", "1a", 0.1336, 0.0841, 0.3913], ["Zn", "1a", 0.3139, 0.345, 0.3825], ["Sn", "1a", 0.5665, 0.9508, 0.5087], ["Sn", "1a", 0.744, 0.5913, 0.3992], ["P", "1a", 0.3892, 0.7991, 0.2102], ["P", "1a", 0.5114, 0.2156, 0.7093], ["P", "1a", 0.7943, 0.3374, 0.1758], ["P", "1a", 0.9449, 0.7451, 0.7259], ["O", "1a", -0.0129, 0.8095, 0.8532], ["O", "1a", 0.1551, 0.6214, 0.6964], ["O", "1a", 0.205, 0.9288, 0.2566], ["O", "1a", 0.2669, 0.2569, 0.7964], ["O", "1a", 0.3312, 0.7838, 0.0625], ["O", "1a", 0.3801, 0.6111, 0.3432], ["O", "1a", 0.5039, 0.0261, 0.71], ["O", "1a", 0.5332, 0.3782, 0.1606], ["O", "1a", 0.5533, 0.3377, 0.5326], ["O", "1a", 0.6497, 0.8548, 0.1922], ["O", "1a", 0.7176, 0.2399, 0.7842], ["O", "1a", 0.7208, 0.6262, 0.7734], ["O", "1a", 0.81, 0.1569, 0.3103], ["O", "1a", 0.9013, 0.4839, 0.2149], ["O", "1a", 0.923, 0.8998, 0.5704], ["O", "1a", 0.9499, 0.3269, 0.0223]], "relaxed_in": "r²SCAN", "starting_structure": "a calculated one from the Materials Project"}, "values": {"filled_shells": {"Zn 3d": {"electrons_per_atom": 10.0, "centre_eV": -5.88, "lower_mark_eV": -6.9, "upper_mark_eV": -4.6}, "Sn 5s": {"electrons_per_atom": 1.7, "centre_eV": -4.76, "lower_mark_eV": -9.4, "upper_mark_eV": -0.9}, "Sn 5p": {"electrons_per_atom": 1.2, "centre_eV": -4.17, "lower_mark_eV": -8.0, "upper_mark_eV": -0.8}, "P 3p": {"electrons_per_atom": 1.0, "centre_eV": -6.58, "lower_mark_eV": -7.9, "upper_mark_eV": -4.4}, "O 2p": {"electrons_per_atom": 5.1, "centre_eV": -4.41, "lower_mark_eV": -7.9, "upper_mark_eV": -2.2}}, "shares_within_0.3_eV_of_the_valence_band_top_percent": {"O 2p": 24, "Sn 5s": 14, "Sn 5p": 12, "Zn 3d": 1, "P 3p": 1, "Sr 4d": 1, "the rest": 47}, "shares_within_0.3_eV_of_the_conduction_band_bottom_percent": {"Sn 5p": 58, "O 2p": 12, "Sn 5s": 1, "Sr 4d": 1, "Zn 3d": 1, "P 3p": 1, "the rest": 26}, "shares_of_the_highest_filled_state_percent": {"O 2p": 24, "Sn 5s": 20, "Sn 5p": 10, "Zn 3d": 1, "P 3p": 1, "Sr 4d": 1, "the rest": 43}, "shares_of_the_lowest_empty_state_percent": {"Sn 5p": 61, "O 2p": 11, "Sr 4d": 1, "Sn 5s": 1, "Zn 3d": 1, "the rest": 25}}, "ground_state": {"method": "r²SCAN", "program": "our DFT code", "energy_above_hull_meV_per_atom": 106, "magnetic_order": "none"}, "notes_on_the_results": {"notes": ["The rest of the states lies in shells that aren't named, such as most elements' outer s, or in no orbital, as between the atoms. At the valence-band top it is so large that the named shells are a poor description. Most metals' empty p shells aren't projected on, so their neighbours' counts and shares take in part of that weight.", "The remaining notes are on the crystal's structure and ground state.", "Learned potentials relaxed some other structures of this formula and put them higher, and DFT didn't calculate them, so one may still be lower."]}, "run_times": {"this_property": ["Our DFT code, r²SCAN single point with density of states, 2 runs (27 atoms, 60 k-points, 560-point k-mesh for the density of states): 3.2 to 3.3 min each on 16 vCPUs (AMD EPYC).", "Of these, the runs added for the analysis of the shells (methods run: r²SCAN) used 53 vCPU-minutes.", "Of these, the runs added for the analysis of the band edges (methods run: r²SCAN) used 52 vCPU-minutes.", "A calculation may also rest on runs that weren't added for it."]}}